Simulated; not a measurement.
{"title": "the dangling bond of (*Si)₂(*SiF)Si• taking F from CH₂F₂, on Si(100)-(2×1), with one F on each dimer atom", "sort": "a dangling bond's halogenation", "process": "chemical etching, by neutral molecules or atoms in a vacuum, with no ions, light or solvent", "equation": "(*Si)₂(*SiF)Si• + CH₂F₂(g) → (*Si)₂(*SiF)SiF + CH₂F(g)", "notation": "A star marks an atom that is bound to the rest of the solid, a dot a dangling bond, and (g) one molecule or atom in the gas.", "surface": "Si(100)-(2×1), with one F on each dimer atom. On the reacting Si atom, F was taken off, which leaves a dangling bond.", "molecules": ["CH₂F₂, difluoromethane"], "series": [{"series": "A dangling bond takes a halogen from a molecule (the surface: Si(100)-(2×1), with one F on each dimer atom; the site: 1; the atom's end groups: none; the atom's bonds to the solid: 3)", "what_changes": "the etchant", "here": "CH₂F₂"}, {"series": "A dangling bond takes a halogen from a molecule (the etchant: CH₂F₂; the atom's end groups: none; the atom's bonds to the solid: 3)", "what_changes": "the surface and its site", "here": "Si(100)-(2×1), with one F on each dimer atom; site 1; (*Si)₂(*SiF)Si"}], "method": {"slab": "The slab was cut from the bulk crystal, with 7 atomic layers and an H-capped back. The lowest 2 layers and their H are held. For this record DFT relaxed all but the 32 held atoms of the slab's 79 (Si₅₆H₁₆F₇), in a periodic cell of 10.87 by 10.87 Å at 90° (1.18 nm²) that is 27.5 Å high. The cell's sides and the held atoms' places were set beforehand, with our DFT code, another plane-wave PAW code.", "dft": "Plane-wave PAW DFT in VASP 6.6.1, with a cutoff of 500 eV, a 2×2 mesh of k-points shifted from Γ by 0.5 and 0.5 of a step, Gaussian smearing of 0.01 eV and a dipole correction. Each gas is one molecule in a box, at the same cutoff. The PAW datasets are VASP's C_GW_new, F_GW_new, H_GW and Si, whose projectors are applied in real space on slabs. Structures were converged on r²SCAN+rVV10's own forces, to 0.03 eV/Å unless a doubt says otherwise, by our optimiser, in which a learned potential only chooses the next point. Each energy is then a single point from a fresh start, with its total moment held at a whole number. Where a closed shell on a slab had orbitals that polarise easily, or a narrow gap, a start with opposed moments was tried too, and a triplet if that won, if the gap was narrow or, in r²SCAN+rVV10, if one atom had filled and empty levels close together. A molecule with a small gap was tried at other total moments. Other methods began from r²SCAN+rVV10's moments, and on a slab kept an open shell's total. The lowest state is given, and that search can miss a lower one. The values in HSE06-D3(BJ), rev-vdW-DF2 and RPBE are such single points on r²SCAN+rVV10's structures, and not those methods' own minima or saddles. RPBE has no dispersion term, so can put a state that dispersion binds, as it does a large adsorbed molecule, far too high. Short launches in RPBE start each run, seed its spins, and print the charges of r²SCAN+rVV10's orbitals, which they then hold still. Their energies and forces, of which VASP can warn, aren't used. HSE06's exact exchange is on VASP's coarser grid (PRECFOCK = Fast), which by an estimate puts about 1% of such cases off by 0.02 to 0.05 eV, or over 10% of a small value.", "search": "Paths were searched with the potential PET-MAD (PET-MAD-S 1.6, learned from r²SCAN without spin), with D3(BJ) added. From 1 choice of reacting atoms it relaxed 112 poses with the bonds half made, tried to climb from 16 of them to saddles, and drove the bonds from 10 other starts, and found 23 paths, repeats included. 4 of the lowest paths were then tried in DFT. The record gives one that runs downhill from the gas if there is one, and otherwise the lowest, preferring those without side reactions. Each saddle has a negative curvature in DFT, and was followed down on both sides. A lower path, or another reaction altogether, may exist. Any barrier between the gas and the path's start wasn't searched for in DFT. Beside those counts, a second search from 40 new starts, with another learned potential, offered DFT one further path. The lowest product was also sought by a second search, from new starts.", "clusters": "A value “on a cluster” is the slab's in HSE06-D3(BJ), plus the named method's less HSE06-D3(BJ)'s on CH11F2Si4, which is cut from each structure around the reacting atoms, with H on its 9 cut bonds. A gas is its own cluster. Those runs are PySCF's, all-electron and scalar-relativistic (X2C), with density fitting and no counterpoise correction. The functionals are in x2c-TZVPPall with added diffuse functions, and the VV10 and rVV10 terms are evaluated on densities that were converged without them. CCSD(T) is on restricted Hartree–Fock orbitals in x2c-TZVPPall, with a frozen core, and without the empty natural orbitals that MP2 and HSE06 hardly fill. MP2 adds those orbitals and the step to x2c-QZVPPall with diffuse functions, without extrapolating. Whatever the cluster leaves out, such as most of a molecule's binding by dispersion, stays the hybrid's. As a test of the cut, the change from r²SCAN+rVV10 to HSE06-D3(BJ) in the reaction energy differs by 0.07 eV between cluster and slab, or 13% of that value. In six steps of deposition, ωB97M-V's values on a cluster lay a mean 0.07 eV (6%) from its values on the whole slab in our DFT code, mostly binding more, and 0.19 eV (25%) for one adsorption.", "zero_point_terms": "They are harmonic, from the vibrations of 9 atoms at and around the reacting bonds, with all the others held. DFT's are from central differences of 0.03 Å, which soften the turning of an X–H, so that a free H₂'s or HF's reads up to about 200i cm⁻¹. "}, "known_errors": ["For five abstractions of H from silanes and germane by H or Br atoms in the gas, whose measured activation energies are 0.03 to 0.22 eV, r²SCAN+rVV10 and HSE06-D3(BJ) gave no barrier, and CCSD(T) on r²SCAN+rVV10's paths was 67% too low, so all missed our mark. These checks, and any counts of repeated searches, are from calculations in our DFT code, another code. The quickest 26 of 28 steps that were searched afresh in both codes had the same sort of outcome, though in one a search found only a part of the path. Their r²SCAN+rVV10 barriers and other energies differed by a mean 0.018 eV (under 2%), and by at most 0.05 eV but for two reaction energies (0.13 and 0.28 eV), whose searches probably found different products. The other 2 weren't compared.", "In a random 44 steps with a whole barrier, a harder search from another seed moved that by a mean 0.04 eV (3%), and lowered no highest saddle by over 0.05 eV, but in two it found only a barrier 0.3 or 0.5 eV (5 or 48%) higher. Of eight with a partial or stray path, it lowered one by 1.05 eV (75% of those barriers' mean). Of 11 with no barrier, it gave a saddle in one. ", "Energies are electronic ones, extrapolated to no smearing, with no zero-point, thermal or entropy terms and no spin–orbit coupling. They hold for this slab and coverage, and the slab's size wasn't varied for this case."], "doubts": ["Semilocal DFT spreads an unpaired electron too widely, which usually lowers a radical's barriers, and can remove them."], "reacting_bonds": {"mechanism_searched": "The reacting Si atom takes F from the molecule, whose rest leaves as a radical. Its taking H instead wasn't searched, and may be easier.", "site_and_mechanism": "directly", "bonds_to_form": ["Si49–F83"], "bonds_to_break": ["F83–C80"]}, "outcome": "One saddle was found on the path.", "values": [{"quantity": "barrier", "definition": "The energy of the saddle less that of the path's start.", "eV": {"r²SCAN+rVV10": 0.87, "CCSD(T) on a cluster": null, "HSE06-D3(BJ)": 1.08, "rev-vdW-DF2": 0.7, "RPBE": 0.81, "ωB97M-V on a cluster": null}, "agreement": "The slab's 3 methods with dispersion span 0.38 eV, or 44% of r²SCAN+rVV10's value.", "zero_point_term_to_add_eV": {"r²SCAN+rVV10": -0.08}}, {"quantity": "saddle's energy from the gas", "definition": "The energy of the saddle less that of the reactants apart. It's negative where the saddle lies below the gas's level.", "eV": {"r²SCAN+rVV10": 0.42, "CCSD(T) on a cluster": null, "HSE06-D3(BJ)": 0.72, "rev-vdW-DF2": 0.31, "RPBE": 0.9, "ωB97M-V on a cluster": null}, "agreement": "The slab's 3 methods with dispersion agree on the sign, and span 0.41 eV, or 98% of r²SCAN+rVV10's value. RPBE, without dispersion, has the same sign as r²SCAN+rVV10.", "zero_point_term_to_add_eV": {"r²SCAN+rVV10": -0.05}}, {"quantity": "reverse barrier", "definition": "The energy of the saddle less that of the path's end.", "eV": {"r²SCAN+rVV10": 1.38, "CCSD(T) on a cluster": null, "HSE06-D3(BJ)": 1.4, "rev-vdW-DF2": 1.02, "RPBE": 1.17, "ωB97M-V on a cluster": null}, "agreement": "The slab's 3 methods with dispersion span 0.38 eV, or 28% of r²SCAN+rVV10's value.", "zero_point_term_to_add_eV": {"r²SCAN+rVV10": 0.07}}, {"quantity": "largest rise", "definition": "Each method's own largest rise from one state to a later one, between the reactants and the products, among the states that it calculated. In r²SCAN+rVV10 it's from the path's start to the saddle.", "eV": {"r²SCAN+rVV10": 0.87, "CCSD(T) on a cluster": null, "HSE06-D3(BJ)": 1.08, "rev-vdW-DF2": 0.7, "RPBE": 0.9, "ωB97M-V on a cluster": null}, "agreement": "The slab's 3 methods with dispersion span 0.38 eV, or 44% of r²SCAN+rVV10's value.", "zero_point_term_to_add_eV": {"r²SCAN+rVV10": -0.08}}, {"quantity": "adsorption energy", "definition": "The energy of the path's start less that of the reactants apart. It's negative where the gas binds, before it reacts. Only places near the reacting sites were searched.", "eV": {"r²SCAN+rVV10": -0.46, "CCSD(T) on a cluster": -0.36, "HSE06-D3(BJ)": -0.36, "rev-vdW-DF2": -0.39, "RPBE": 0.09, "ωB97M-V on a cluster": -0.37}, "agreement": "The slab's 3 methods with dispersion agree on the sign, and span 0.10 eV, or 22% of r²SCAN+rVV10's value. RPBE, without dispersion, has the opposite sign to r²SCAN+rVV10.", "zero_point_term_to_add_eV": {"r²SCAN+rVV10": 0.03}}, {"quantity": "reaction energy", "definition": "The energy of the products apart less that of the reactants apart. It's negative where the step releases energy. The surface after was relaxed from this path's end, and may not be in its lowest form.", "eV": {"r²SCAN+rVV10": -0.56, "CCSD(T) on a cluster": -0.51, "HSE06-D3(BJ)": -0.37, "rev-vdW-DF2": -0.38, "RPBE": -0.39, "ωB97M-V on a cluster": -0.51}, "agreement": "The slab's 3 methods with dispersion agree on the sign, and span 0.19 eV, or 34% of r²SCAN+rVV10's value. RPBE, without dispersion, has the same sign as r²SCAN+rVV10.", "zero_point_term_to_add_eV": {"r²SCAN+rVV10": -0.15}}, {"quantity": "reaction energy before anything leaves", "definition": "The energy of the path's end less that of the reactants apart.", "eV": {"r²SCAN+rVV10": -0.96, "CCSD(T) on a cluster": -0.82, "HSE06-D3(BJ)": -0.68, "rev-vdW-DF2": -0.71, "RPBE": -0.27, "ωB97M-V on a cluster": -0.83}, "agreement": "The slab's 3 methods with dispersion agree on the sign, and span 0.28 eV, or 29% of r²SCAN+rVV10's value. RPBE, without dispersion, has the same sign as r²SCAN+rVV10.", "zero_point_term_to_add_eV": {"r²SCAN+rVV10": -0.11}}, {"quantity": "desorption energy of what leaves", "definition": "The energy of the products apart less that of the path's end. It includes the surface's relaxation afterwards, and no barrier to it was searched for.", "eV": {"r²SCAN+rVV10": 0.4, "CCSD(T) on a cluster": 0.32, "HSE06-D3(BJ)": 0.3, "rev-vdW-DF2": 0.33, "RPBE": -0.12, "ωB97M-V on a cluster": 0.32}, "agreement": "The slab's 3 methods with dispersion agree on the sign, and span 0.10 eV, or 25% of r²SCAN+rVV10's value. RPBE, without dispersion, has the opposite sign to r²SCAN+rVV10.", "zero_point_term_to_add_eV": {"r²SCAN+rVV10": -0.03}}], "rate_constants": {"about": "log₁₀ of rates in s⁻¹ over one saddle at one site, by harmonic transition-state theory. Each takes its method's energies, and r²SCAN+rVV10's quantum vibrations of the atoms that the zero-point terms cover, with those under 50 cm⁻¹ raised to that. The spread is that of the methods with dispersion. It isn't the whole error, since tunnelling, other paths, anharmonic motion and the other atoms' entropy are left out. None is given where a barrier is too low for the theory, or from a molecule that the method binds by under 3kT. They haven't been checked against measurements, and aren't rates of growth or etching.", "tables": [{"of": "From the gas over the saddle. It's for a free site and an ideal gas at 1 Torr, and holds while adsorbed molecules mostly desorb again. None is given where they would mostly fill the site.", "rates": [{"celsius": 25, "log10_per_second": {"r²SCAN+rVV10": -4.6, "HSE06-D3(BJ)": -9.8, "rev-vdW-DF2": -2.9, "RPBE": -12.7}, "spread_in_decades": 6.9}, {"celsius": 250, "log10_per_second": {"r²SCAN+rVV10": -1.4, "HSE06-D3(BJ)": -4.4, "rev-vdW-DF2": -0.4, "RPBE": -6.1}, "spread_in_decades": 4.0}, {"celsius": 600, "log10_per_second": {"r²SCAN+rVV10": 0.5, "HSE06-D3(BJ)": -1.3, "rev-vdW-DF2": 1.1, "RPBE": -2.3}, "spread_in_decades": 2.4}]}, {"of": "From the path's start over the saddle. The molecule can desorb instead, so this doesn't rank gases by how readily they react.", "rates": [{"celsius": 25, "log10_per_second": {"r²SCAN+rVV10": -0.7, "HSE06-D3(BJ)": -4.3, "rev-vdW-DF2": 2.1, "RPBE": null}, "spread_in_decades": 6.4}, {"celsius": 250, "log10_per_second": {"r²SCAN+rVV10": 5.2, "HSE06-D3(BJ)": 3.2, "rev-vdW-DF2": 6.8, "RPBE": null}, "spread_in_decades": 3.6}, {"celsius": 600, "log10_per_second": {"r²SCAN+rVV10": 8.4, "HSE06-D3(BJ)": 7.2, "rev-vdW-DF2": 9.4, "RPBE": null}, "spread_in_decades": 2.2}]}, {"of": "Backwards from the path's end over the saddle. The molecule can desorb instead, so this doesn't rank gases by how readily they react.", "rates": [{"celsius": 25, "log10_per_second": {"r²SCAN+rVV10": -12.1, "HSE06-D3(BJ)": -12.5, "rev-vdW-DF2": -6.1, "RPBE": null}, "spread_in_decades": 6.4}, {"celsius": 250, "log10_per_second": {"r²SCAN+rVV10": -1.8, "HSE06-D3(BJ)": -2.0, "rev-vdW-DF2": 1.6, "RPBE": null}, "spread_in_decades": 3.6}, {"celsius": 600, "log10_per_second": {"r²SCAN+rVV10": 3.7, "HSE06-D3(BJ)": 3.5, "rev-vdW-DF2": 5.7, "RPBE": null}, "spread_in_decades": 2.2}]}]}, "notes": ["A separate search over sites and conformers found no product of this equation alone that lies more than 0.05 eV below this path's.", "CCSD(T) on a cluster gave no energy for the saddle. A closed shell or a doublet on the cluster can't stand for the slab's spin.", "ωB97M-V on a cluster gave no energy for the saddle. A closed shell or a doublet on the cluster can't stand for the slab's spin.", "HSE06-D3(BJ)'s values, and any that build on them, are less sure for the saddle, where r²SCAN+rVV10's gap is under 0.3 eV, since exact exchange on so few k-points can open a false gap."], "states": {"about": "All of these are r²SCAN+rVV10's, unless a key names another method. An atom's number is its place in the cell, and a bonded neighbour is any atom within about 1.3 times the sum of the covalent radii, which at a saddle can be a mere contact. Energies count from the surface before the step, with any arriving gas far away. An imaginary wavenumber is from DFT's curvature along a direction that the optimiser's model gave, so its size is roughly a lower limit. Stiff vibrations are the harmonic ones above 1300 cm⁻¹, of the atoms around the reacting bonds alone. An atom's moment is that within its Voronoi cell. A slab's gap and edges are those of the whole thin slab at its k-points, surface states and underside included, so they aren't the material's own. Those points omit Γ, so they can overstate even the slab's gap, and serve only to compare states. Where a molecule has no bound empty level, its LUMO is a state of its box. The dipole is the whole cell's, and is positive where its positive end is on top. Bader's charges are left out where their basins were doubtful, and on a slab with covalent bonds between like atoms, where their signs can mislead. Hirshfeld's are on another scale, and are usually several times smaller. ", "in_order": [{"state": "the surface before the step", "is": "a minimum", "bonded_neighbours_Å": {"Si49": "Si41 2.34, Si48 2.34, Si52 2.40"}, "hirshfeld_charges_e": {"Si49": 0.04}, "moments_muB": {"cell": 1.0, "Si49": 0.66}, "gap_eV": {"r²SCAN+rVV10": 1.09, "HSE06-D3(BJ)": 1.44}, "band_edges_from_the_vacuum_eV": {"r²SCAN+rVV10": {"highest_filled": -6.46, "lowest_empty": -5.38}, "HSE06-D3(BJ)": {"highest_filled": -6.73, "lowest_empty": -5.29}}, "dipole_e_Å": -0.9}, {"state": "the arriving gas", "is": "a molecule of CH₂F₂", "lengths_Å": {"F83–C80": 1.36}, "stiff_vibrations_per_cm": [1437, 1518, 3028, 3103], "bonded_neighbours_Å": {"C80": "H81 1.09, H82 1.09, F83 1.36, F84 1.36", "F83": "C80 1.36"}, "hirshfeld_charges_e": {"C80": 0.13, "F83": -0.12}, "homo_lumo_gap_eV": {"r²SCAN+rVV10": 8.4, "HSE06-D3(BJ)": 9.16}}, {"state": "the path's start", "is": "a minimum", "energy_eV": -0.46, "lengths_Å": {"Si49–F83": 3.8, "F83–C80": 1.36}, "stiff_vibrations_per_cm": [1437, 1503, 3071, 3160], "bonded_neighbours_Å": {"Si49": "Si41 2.34, Si48 2.34, Si52 2.40", "C80": "H82 1.09, H81 1.09, F83 1.36, F84 1.39", "F83": "C80 1.36"}, "hirshfeld_charges_e": {"Si49": 0.05, "C80": 0.13, "F83": -0.11}, "moments_muB": {"cell": 1.0, "Si49": 0.65}, "gap_eV": {"r²SCAN+rVV10": 1.09, "HSE06-D3(BJ)": 1.45}, "dipole_e_Å": -0.67}, {"state": "the saddle", "is": "a saddle", "energy_eV": 0.42, "lengths_Å": {"Si49–F83": 1.9, "F83–C80": 1.69}, "angles_deg": {"C80–F83–Si49": 140}, "imaginary_wavenumber_per_cm": 668, "stiff_vibrations_per_cm": [1472, 3113, 3264], "bonded_neighbours_Å": {"Si49": "F83 1.90, Si48 2.32, Si41 2.33, Si52 2.37", "C80": "H82 1.08, H81 1.08, F84 1.31, F83 1.69", "F83": "C80 1.69, Si49 1.90"}, "hirshfeld_charges_e": {"Si49": 0.09, "C80": 0.16, "F83": -0.1}, "moments_muB": {"cell": 1.0, "Si49": 0.27, "C80": 0.16}, "gap_eV": {"r²SCAN+rVV10": 0.14, "HSE06-D3(BJ)": 0.31}, "dipole_e_Å": -0.28}, {"state": "the path's end", "is": "a minimum", "energy_eV": -0.96, "lengths_Å": {"Si49–F83": 1.61, "F83–C80": 3.11}, "stiff_vibrations_per_cm": [1431, 3148, 3326], "bonded_neighbours_Å": {"Si49": "F83 1.61, Si41 2.35, Si48 2.36, Si52 2.42", "C80": "H81 1.08, H82 1.08, F84 1.36", "F83": "Si49 1.61"}, "hirshfeld_charges_e": {"Si49": 0.19, "C80": 0.02, "F83": -0.18}, "moments_muB": {"cell": 1.0, "C80": 0.73}, "gap_eV": {"r²SCAN+rVV10": 0.84, "HSE06-D3(BJ)": 1.6}, "dipole_e_Å": -0.76}, {"state": "the surface after the step", "is": "a minimum", "lengths_Å": {"Si49–F83": 1.6}, "bonded_neighbours_Å": {"Si49": "F83 1.60, Si48 2.35, Si41 2.35, Si52 2.42", "F83": "Si49 1.60"}, "hirshfeld_charges_e": {"Si49": 0.19, "F83": -0.18}, "gap_eV": {"r²SCAN+rVV10": 1.43, "HSE06-D3(BJ)": 1.88}, "band_edges_from_the_vacuum_eV": {"r²SCAN+rVV10": {"highest_filled": -6.77, "lowest_empty": -5.35}, "HSE06-D3(BJ)": {"highest_filled": -7.14, "lowest_empty": -5.25}}, "dipole_e_Å": -1.02}, {"state": "the leaving gas", "is": "a molecule of CH₂F", "stiff_vibrations_per_cm": [1453, 3123, 3286], "bonded_neighbours_Å": {"C80": "H81 1.08, H82 1.08, F84 1.34"}, "hirshfeld_charges_e": {"C80": 0.01}, "moments_muB": {"molecule": 1.0, "C80": 0.73, "F84": 0.11}, "homo_lumo_gap_eV": {"r²SCAN+rVV10": 3.51, "HSE06-D3(BJ)": 4.29}}]}, "structures": {"about": "Positions in Å of the reacting groups and the atoms that hold them, with the vacuum along +z. The minima and saddles are r²SCAN+rVV10's. The slab is periodic in its plane, so two bonded atoms may be printed a cell apart.", "the path's start": "Si41 4.13 6.74 13.74; Si48 1.42 4.03 13.72; Si49 3.24 4.91 14.90; Si52 4.93 3.22 14.91; C80 2.71 8.35 17.51; H81 3.65 8.81 17.83; H82 1.81 8.89 17.81; F83 2.65 7.07 17.97; F84 2.72 8.27 16.13", "the saddle": "Si41 4.15 6.75 13.68; Si48 1.41 4.03 13.72; Si49 3.25 4.93 14.82; Si52 4.92 3.24 14.89; C80 2.62 7.15 17.28; H81 3.54 7.10 17.85; H82 1.65 7.06 17.75; F83 2.69 5.66 16.48; F84 2.65 8.03 16.30", "the path's end": "Si41 4.14 6.74 13.74; Si48 1.42 4.03 13.72; Si49 3.23 4.93 14.93; Si52 4.93 3.22 14.92; C80 2.72 8.19 17.51; H81 3.70 8.10 17.96; H82 1.77 7.93 17.95; F83 2.84 5.27 16.45; F84 2.73 8.15 16.15"}, "run_times": ["search for the step's paths with the learned potential PET-MAD and D3(BJ) (84 atoms): 1,295 s on 16 vCPUs (AMD EPYC).", "starts for a second search with the learned potential PET-MAD and D3(BJ) (84 atoms): 317 s on 8 vCPUs (AMD EPYC).", "searches for saddles and their ends with a learned potential, and not DFT (84 atoms): 34 s on one shared H100.", "single points on a second search's paths with the learned potential PET-MAD and D3(BJ) (84 atoms): 56 s on 4 vCPUs (AMD EPYC).", "search for the lowest product with the learned potential PET-MAD and D3(BJ) (84 atoms): 116 s on 16 vCPUs (Intel Xeon).", "first guesses at the step's saddles with the learned potential PET-MAD and D3(BJ) (84 atoms): 269 s on 16 vCPUs (AMD EPYC).", "relaxations with a learned potential, and not DFT (80 atoms): 5 s on one shared H100.", "checks of the proposed structures with the learned potential PET-MAD and D3(BJ) (84 atoms): 31 s on 8 vCPUs (AMD EPYC).", "single points of a molecule or a capped cluster in HSE06-D3(BJ), ωB97M-V, r²SCAN+rVV10, in a triple-zeta basis, in PySCF, 6 runs (4 to 18 atoms): 31 to 314 s each on 8 vCPUs (AMD EPYC, Intel Xeon).", "CCSD(T) of a molecule or a capped cluster in a triple-zeta basis, with MP2 in a quadruple-zeta one, in PySCF, 3 runs (13 to 18 atoms): 139 to 2,516 s each on 16 vCPUs (AMD EPYC, Intel Xeon).", "CCSD(T) of a molecule or a capped cluster in a triple-zeta basis, with MP2 in a quadruple-zeta one, in PySCF, 3 runs (4 to 14 atoms): 20 to 95 s each on 8 vCPUs (AMD EPYC)."]}